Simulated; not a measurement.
{"formula": "BaGdCuFeO5", "space_group": "P4mm", "property": "band gap", "method": {"name": "HSE06, without phonons or spin–orbit coupling", "program": "dft", "known_error": "In our tests on 44 magnetic insulators of 3d metals, HSE06 missed the measured gap, mostly an edge of absorption, by 0.7 eV on average, and was usually too wide."}, "notes": ["Whether the gap is direct is judged in the zone of the magnetic cell, which is twice as large as the crystal's primitive cell and folds its bands.", "HSE06 can hold up moments and open a false gap in a compound that is really a metal, as many with one d electron or a mixed valence are.", "Excitations within a partly filled d shell can absorb light far below this gap.", "HSE06 with spin–orbit coupling isn't set up here for magnets.", "The remaining notes are on the crystal's structure and ground state.", "r²SCAN+U can choose the wrong magnetic order, or give one to a crystal that really has none."], "structure": {"cell": {"a": 3.88, "c": 7.786}, "sites": [["Ba", "1a", 0, 0, 0], ["Gd", "1a", 0, 0, 0.4693], ["Cu", "1b", 0.5, 0.5, 0.2561], ["Fe", "1b", 0.5, 0.5, 0.7163], ["O", "1b", 0.5, 0.5, 0.9536], ["O", "2c", 0.5, 0, 0.2789], ["O", "2c", 0.5, 0, 0.6516]], "relaxed_in": "r²SCAN+U (U = 2.5 eV on Fe)", "starting_structure": "a calculated one from the Alexandria database"}, "values": {"band_gap_eV": 2.69, "gap_type": "indirect", "least_direct_gap_eV": 3.22, "band_gap_with_spin_orbit_eV": null, "sizes_of_the_largest_moments_within_atomic_spheres_μB": {"Gd": 6.9, "Fe": 3.75, "Cu": 0.68, "O": 0.23}}, "ground_state": {"method": "r²SCAN+U", "program": "dft", "energy_above_hull_meV_per_atom": 0, "band_gap_eV": 0.45, "magnetic_order": "antiferromagnetic"}, "run_times": {"this_property": ["HSE06 single point with band energies (18 atoms, 32 k-points, bands at 4 k-points, spin-polarised): 83 s on 16 vCPUs (Intel Xeon)."]}}